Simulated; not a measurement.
{"formula": "Ca2LaScS4", "space_group": "P2/m", "property": "band gap", "method": {"name": "HSE06, without phonons or spin–orbit coupling", "program": "dft", "known_error": "In our tests HSE06 closed several narrow gaps, of up to 0.3 eV, and an optical one of 0.75 eV. A zero can also be false where the real crystal has a lower symmetry."}, "notes": ["The calculation keeps the crystal's symmetry, so it could miss a gap that needs orbitals or charges to order, or atoms to pair."], "structure": {"cell": {"a": 6.865, "b": 3.956, "c": 6.946, "beta": 109.07}, "sites": [["Ca", "1a", 0, 0, 0], ["Ca", "1e", 0.5, 0.5, 0], ["La", "1f", 0, 0.5, 0.5], ["Sc", "1g", 0.5, 0, 0.5], ["S", "2m", 0.2676, 0, 0.7525], ["S", "2n", 0.2688, 0.5, 0.2596]], "relaxed_in": "r²SCAN", "starting_structure": "a calculated one from the Alexandria database"}, "values": {"band_gap_eV": 0.0}, "ground_state": {"method": "r²SCAN", "program": "dft", "energy_above_hull_meV_per_atom": 98, "band_gap_eV": 0.0, "magnetic_order": "none"}, "run_times": {"this_property": ["HSE06 single point with band energies (8 atoms, 80 k-points, bands at 10 k-points): 31 s on 16 vCPUs (Intel Xeon)."]}}